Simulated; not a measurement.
{"formula": "Ca2ScPaN4", "space_group": "P2/m", "property": "spin–orbit splittings at the band edges", "method": {"name": "r²SCAN with spin–orbit coupling", "program": "dft", "known_error": "In our tests on 11 semiconductors with no atom heavier than tellurium, r²SCAN's split-off energies were typically 5% under the measured ones (in Carrier and Wei, arXiv:cond-mat/0403409), while its gaps are usually too narrow, and its spin splittings have had only one test against measurement (Sakano et al., arXiv:1205.3005)."}, "notes": ["The bands, and so the gap, were made self-consistent with spin–orbit coupling, with no atom moved.", "The crystal has an inversion, which with time reversal keeps every level twofold, so no band's spins are split.", "Coordinates of k are in the reciprocal axes of the conventional cell.", "The remaining notes are on the crystal's structure and ground state.", "Few compounds of Pa have been made, so a missing competing phase is likelier than usual.", "The gap in r²SCAN is typically 20 to 30% too narrow, by our tests.", "With spin–orbit coupling a gap in r²SCAN is usually too narrow, so it needn't be nearer the real one than the gap without."], "structure": {"cell": {"a": 5.838, "b": 3.473, "c": 5.945, "beta": 108.44}, "sites": [["Ca", "1a", 0, 0, 0], ["Ca", "1e", 0.5, 0.5, 0], ["Sc", "1f", 0, 0.5, 0.5], ["Pa", "1g", 0.5, 0, 0.5], ["N", "2m", 0.2453, 0, 0.7153], ["N", "2n", 0.2597, 0.5, 0.2832]], "relaxed_in": "r²SCAN", "starting_structure": "a calculated one from the Alexandria database"}, "values": {"r²SCAN_gap_without_the_coupling_eV": 1.35, "r²SCAN_gap_with_the_coupling_eV": 1.21, "valence_top_at": "zone-boundary point k = (0.5, 0.5, −0.5)", "conduction_bottom_at": "Γ", "valence_spin_splitting_meV": 0, "valence_spin_splitting_coefficient_α_eV_Å": 0, "conduction_spin_splitting_meV": 0, "conduction_spin_splitting_coefficient_α_eV_Å": 0}, "ground_state": {"method": "r²SCAN", "program": "dft", "energy_above_hull_meV_per_atom": 52, "magnetic_order": "none"}, "notes_on_the_results": {"notes": ["Without the coupling, the valence edge at the zone-boundary point k = (0.5, 0.5, −0.5) has three levels within 569 meV. With it, the second pair of levels there lies 420 meV lower than the first, and the third 1.06 eV lower. The closest fit to one threefold level has a split-off energy of 747 meV. That doesn't count as a value, since levels so far apart may be unrelated, and fit by chance.", "Without the coupling, the conduction edge isn't a threefold level that lies clear of the other bands, so it gets no split-off energy."]}, "run_times": {"this_property": ["r²SCAN+SOC single point with band energies (8 atoms, 80 k-points, with a search for the band edges over many further k-points): 12 s on 16 vCPUs (Intel Xeon)."]}}